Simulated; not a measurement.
{"formula": "Ba2BiScS5", "space_group": "Cmc2_1", "property": "refractive index and optical absorption", "method": {"name": "r²SCAN+rVV10 by independent particles, moved to HSE06's gap, without excitons, local fields, phonons or spin–orbit coupling", "program": "dft", "known_error": "In our tests on 54 crystals with direct gaps over 1.2 eV, it missed the refractive index measured below the gap by 3% on average, while Abbe numbers were about a quarter too high, and absorption near the edge was often only half the measured."}, "notes": ["If p, d or f levels of Bi form a band edge, spin–orbit coupling mixes them, which can brighten a weak or forbidden transition, though not one that parity forbids, and can shrink the spread between polarisations.", "The onsets share the error of HSE06's gap. In our tests on 56 compounds of Tl, Pb or Bi, HSE06 without spin–orbit coupling missed the measured gap by 0.5 eV on average, and was usually too wide.", "Coordinates of k are in the reciprocal axes of the conventional cell.", "The remaining notes are on the crystal's structure and ground state.", "Without spin–orbit coupling, the gap in r²SCAN+rVV10 of a compound of Pb, Bi or Po can be far wider than the real one, as it is in PbTe and Bi₂Te₃.", "With spin–orbit coupling a gap in r²SCAN+rVV10 is usually too narrow, so it needn't be nearer the real one than the gap without."], "caution": "Some of these results are doubtful; see the notes after them.", "structure": {"cell": {"a": 4.137, "b": 17.359, "c": 13.303}, "sites": [["Ba", "4a", 0, 0.1065, 0], ["Ba", "4a", 0, 0.1449, 0.3774], ["Bi", "4a", 0, 0.4658, 0.2258], ["Sc", "4a", 0, 0.2154, 0.6571], ["S", "4a", 0, 0.07, 0.6078], ["S", "4a", 0, 0.2786, 0.0336], ["S", "4a", 0, 0.318, 0.2901], ["S", "4a", 0, 0.36, 0.6848], ["S", "4a", 0, 0.4893, 0.9167]], "relaxed_in": "r²SCAN+rVV10", "starting_structure": "a calculated one from the Alexandria database"}, "values": {"refractive_index_at_long_wavelengths": 2.64, "electronic_permittivity": 6.95, "refractive_index_at_589_nm": 2.95, "refractive_index_at_589_nm_by_polarisation": {"along a": 2.89, "along b": 2.96, "along c": 3.0}, "birefringence_at_long_wavelengths": 0.092, "birefringence_at_589_nm": 0.102, "abbe_number": null, "onset_of_direct_absorption_at_1_per_μm_eV": 2.01, "onset_above_band_gap_eV": 0.4, "onset_of_direct_absorption_at_10_per_μm_eV": 2.87, "direct_absorption_at_589_nm_per_μm": 1.3, "efficiency_of_an_ideal_solar_cell_0.5_μm_thick_by_direct_absorption_percent": 17.4}, "ground_state": {"method": "r²SCAN+rVV10", "program": "dft", "energy_above_hull_meV_per_atom": 98, "magnetic_order": "none"}, "notes_on_the_results": {"notes": ["Every transition is moved up by 0.38 eV, which makes the least direct gap 1.62 eV, as in HSE06. That is also its band gap, to within 0.02 eV.", "The transition across r²SCAN+rVV10's least direct gap, at a point near k = (0.5, 0, 0), is weak: its Kane energy 2|p|²/m is 0.05 eV, as a mean over polarisations (0.00 along a, 0.15 along b and 0.00 along c). The first transition at that point whose mean Kane energy is 1 eV or more lies 2.00 eV higher.", "Direct absorption that is under 1 per μm, but can still matter in a thick piece, begins at the least direct gap of 1.62 eV.", "Some polarisation reaches 1 per μm at 1.97 eV, and at 2.45 eV all of them do, a spread of 0.48 eV. By axis, it is first reached at 1.97 eV along a, 2.45 eV along b and 2.14 eV along c.", "Up to 9 eV, the mean ε₂, smoothed by 0.1 eV, has peaks of 7.7 at 3.5 eV, 11 at 4.9 eV and 7.2 at 6.6 eV.", "Light of 589 nm lies above the direct gap, so the index there is the real part of a complex one, which we haven't tested and which can change fast with the wavelength. The mean index rises by 0.2982 from 656 to 486 nm, for an Abbe number of 6.5, which doesn't count, since the crystal absorbs at or near those wavelengths.", "Sunlight (AM1.5G) offers 25.3 mA/cm² above the band gap of 1.61 eV, of which a film 500 nm thick on a mirror, with no reflection at its front, absorbs 14.6. With only the radiative loss of a perfect absorber with that gap, a film's efficiency would be 17.4%.", "Spin–orbit coupling, which is left out, narrows the least direct gap by 0.19 eV, and may move the onsets by as much. The absorption at 589 nm could then be much stronger."]}, "run_times": {"this_property": ["HSE06 single point with band energies (18 atoms, 40 k-points, bands at 4 k-points): 33 s on 32 vCPUs (AMD EPYC).", "r²SCAN+rVV10 single point with independent-particle optics (18 atoms, 40 k-points, 20-point k-mesh for the optics, 192 bands, k·p interpolation between the k-points): 1.9 min on 4 vCPUs (AMD EPYC).", "r²SCAN+rVV10 single point with independent-particle optics (18 atoms, 40 k-points, 1 k-point for the optics, 58 empty bands): 73 s on 4 vCPUs (AMD EPYC).", "Together these used 30 vCPU-minutes."]}}